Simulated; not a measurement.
{"formula": "LaBiSe3", "space_group": "Pnma", "property": "relaxed structure and formation energy", "method": {"name": "r²SCAN+rVV10", "program": "dft"}, "notes": ["A learned potential took the relaxation's first steps, and DFT finished it. No distortion of lower symmetry was looked for, except any that an order of spins or orbitals brings, so the crystal may be unstable against one.", "The values with spin–orbit coupling rest on a further run, with no atom moved. All the others leave it out. In our tests on four compounds of Pb, formation energies lay 0.12 eV per atom below measured enthalpies on average without the coupling, and 0.03 below with it.", "The hull is built from a list of measured and predicted phases of these elements, in the same method. Most of those were relaxed by a learned potential and then loosely by DFT, which in a few left the potential's cell as it was.", "Without spin–orbit coupling, which lowers free atoms of Tl, Pb, Bi and Po, the cohesive energy is too high.", "A label such as Se1 counts that element's sites, in the structure's order.", "The formation energy is relative to double hcp La, rhombohedral Bi and trigonal Se.", "Our list of phases has no other structure of this formula, so none was compared.", "Without spin–orbit coupling, the gap in r²SCAN+rVV10 of a compound of Pb, Bi or Po can be far wider than the real one, as it is in PbTe and Bi₂Te₃.", "With spin–orbit coupling a gap in r²SCAN+rVV10 is usually too narrow, so it needn't be nearer the real one than the gap without."], "caution": "Some of these results are doubtful; see the notes after them.", "values": {"formation_energy_eV_per_atom": -1.376, "energy_above_hull_meV_per_atom": 22, "cohesive_energy_eV_per_atom": 4.35, "band_gap_eV": 1.43, "gap_is_direct": false, "least_direct_gap_eV": 1.46, "density_g_per_cm3": 7.12, "volume_Å3_per_atom": 27.29, "magnetic_order": "none", "formation_energy_with_spin_orbit_eV_per_atom": -1.317, "band_gap_with_spin_orbit_eV": 1.05, "least_direct_gap_with_spin_orbit_eV": 1.05, "dimensions_of_bonding": 3, "is_polar": false, "nearest_neighbours_Å": {"Bi–Se": 2.89, "La–Se": 3.02}, "neighbours": {"La": "8 Se at 3.02 to 3.34 Å", "Bi": "7 Se at 2.89 to 3.28 Å", "Se1": "3 Bi (2 at 2.89 and 1 at 3.05 Å) and 2 La at 3.32 and 3.34 Å", "Se2": "1 Bi at 2.98 Å and 4 La (2 at 3.02 and 2 at 3.13 Å)", "Se3": "3 Bi (2 at 3.02 and 1 at 3.28 Å) and 2 La at 3.03 Å"}, "lowest_mixture_of_other_formulas": [{"formula": "Bi2Se3", "space_group": "R-3m", "share_of_atoms": 0.5, "formation_energy_eV_per_atom": -0.439, "structure_is_from": "the Materials Project"}, {"formula": "La2Se3", "space_group": "Pnma", "share_of_atoms": 0.5, "formation_energy_eV_per_atom": -2.356, "structure_is_by_analogy": true}], "energy_above_that_mixture_meV_per_atom": 22}, "structure": {"cell": {"a": 8.023, "b": 4.188, "c": 16.242}, "sites": [["La", "4c", 0.1319, 0.25, 0.1987], ["Bi", "4c", 0.2806, 0.25, 0.9547], ["Se", "4c", 0.0039, 0.25, 0.3933], ["Se", "4c", 0.1559, 0.25, 0.7818], ["Se", "4c", 0.3742, 0.25, 0.5643]], "relaxed_in": "r²SCAN+rVV10", "before_relaxation": {"source": "a calculated one from the Alexandria database", "space_group": "Pnma", "cell": {"a": 8.079, "b": 4.215, "c": 16.383}, "sites": [["La", "4c", 0.1324, 0.25, 0.1996], ["Bi", "4c", 0.2793, 0.25, 0.9553], ["Se", "4c", 0.0044, 0.25, 0.3932], ["Se", "4c", 0.1552, 0.25, 0.7814], ["Se", "4c", 0.3762, 0.25, 0.5656]]}}, "notes_on_the_results": {"notes": ["Through its 8 Se, La shares faces with 4 La and 1 Bi, edges with 4 Bi, and corners with 4 La and 5 Bi. Through its 7 Se, Bi shares a face with 1 La, edges with 4 La and 6 Bi, and corners with 5 La.", "The relaxed crystal is itself among the listed phases, one from Alexandria.", "No moments survive from a start with parallel spins.", "The band gap is indirect, from a point near k = (0.33, 0, 0) to a point near k = (0, 0, 0.39). The least direct gap lies at a point near k = (0, 0, 0.28). Here k is in the reciprocal axes of the conventional cell.", "Its band edges weren't searched for again with spin–orbit coupling, so its gap with that may be too wide."], "on_the_method": {"known_error": "On compounds with a large volume per atom in our tests, it missed measured formation enthalpies by 0.06 eV per atom and volumes by 1.7% on average. Its competing phases and elements may have used any of our builds. Put on one zero, their energies agreed within 0.13 meV per atom in nine of ten, but about one magnetic run in fifty ended in another state."}}, "run_times": {"relaxation_and_ground_state": ["The learned potential PET-MAD, first guess at the structure, which DFT may not use (20 atoms): 15 s on 4 vCPUs (AMD EPYC).", "r²SCAN+rVV10 single point, 2 runs (20 atoms): 21 s (12 k-points) and 45 s (16 k-points, spin-polarised) on 4 vCPUs (Intel Xeon).", "r²SCAN+rVV10 single point (20 atoms, 80 k-points): 13 s on 16 vCPUs (Intel Xeon).", "r²SCAN+rVV10 relaxation (20 atoms, 16 k-points, 7 steps): 20 s on 16 vCPUs (Intel Xeon).", "r²SCAN+rVV10 single point with band energies, 3 runs (20 atoms, 16 k-points): from 7 s (bands at 14 k-points) to 14 s (bands at 42 k-points) on 16 vCPUs (AMD EPYC), summing to 29 s.", "r²SCAN+rVV10 single point with band energies, 2 runs (20 atoms, 16 k-points): 34 s (bands at 7 k-points) and 42 s (bands at 4 k-points) on 4 vCPUs (Intel Xeon).", "r²SCAN+rVV10+SOC single point with band energies (20 atoms, 12 k-points, bands at 16 k-points): 56 s on 16 vCPUs (Intel Xeon).", "Together these used 42 vCPU-minutes."]}}